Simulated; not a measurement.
{"formula": "YAuSi", "space_group": "P6_3/mmc", "property": "Raman spectrum", "method": {"name": "harmonic modes at Γ, from force constants by perturbation theory in r²SCAN", "program": "The DFT code, with our own scripts for the modes and their symmetries", "known_error": "In our tests on 8 metals, half of 23 measured Raman lines were met within 2.1%, but three were 13 to 15% off."}, "notes": ["Only a few kinds of bond are examined in naming a mode's motion, so it may also stretch others.", "The lines' areas aren't calculated.", "The k-points can move a metal's low modes far: in our tests a denser mesh raised one by half in one metal, and made a large imaginary one real in another.", "The values leave out spin–orbit coupling.", "The remaining notes are on the crystal's structure and ground state.", "A measured crystal that otherwise matches it is reported with a distortion to a lower symmetry, which the calculated one lacks."], "caution": "Some of these results are doubtful; see the notes after them.", "values": {"lines_allowed_by_symmetry": 2, "strongest_line_cm-1": null, "strongest_line_percent_of_area": null, "strongest_line_efficiency_1e-9_per_cm_per_sr": null, "total_efficiency_1e-9_per_cm_per_sr": null, "lines": [{"frequency_cm-1": 70, "symmetry": "E2g", "kinetic_energy_and_motion": "Au 91%"}, {"frequency_cm-1": 326, "symmetry": "E2g", "kinetic_energy_and_motion": "Si 91%; stretches Au–Si"}], "optical_modes_by_where_symmetry_allows_them": {"Raman": "2E2g", "infrared": "2A2u + 2E1u", "neither Raman nor infrared": "2B1g + B2u + E2u"}}, "structure": {"cell": {"a": 4.247, "c": 7.947}, "sites": [["Y", "2a", 0, 0, 0], ["Au", "2c", "1/3", "2/3", 0.25], ["Si", "2d", "1/3", "2/3", 0.75]], "relaxed_in": "r²SCAN", "starting_structure": "a measured one from the Crystallography Open Database"}, "ground_state": {"method": "r²SCAN", "program": "dft", "energy_above_hull_meV_per_atom": 0, "magnetic_order": "none"}, "notes_on_the_results": {"notes": ["In r²SCAN the crystal has no gap, so any laser would be in resonance.", "The lowest frequency is too near zero to tell whether the crystal would distort, since for such a vibration a real one under 20 cm⁻¹ can't be told from an imaginary one.", "Its harmonic spectrum, by frozen waves, has a mode of 19i cm⁻¹ at Γ, so the crystal may distort at 0 K, and all of this is for the undistorted structure.", "The remaining notes are on the crystal's structure and ground state.", "The crystal's relaxation began in space group P6_3mc with 6 atoms in the primitive cell, and ended within 0.03 Å of the higher symmetry of space group P6_3/mmc."]}, "run_times": {"this_property": ["r²SCAN DFPT Γ-point phonons with their ground state (6 atoms, 1,008 k-points): 2.8 min on 16 vCPUs (AMD EPYC)."]}}